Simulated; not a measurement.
{"formula": "Co2Ni3Cu", "space_group": "P-3m1", "property": "Bader charges", "method": {"name": "r²SCAN, with Bader's analysis of the density", "program": "our DFT code", "known_error": "In our tests on over 100 crystals, our DFT code's and VASP's mean charges of an element differed by 0.01 e in the median, and by about 0.3 e at most, in perchlorates, where our DFT code's match a calculation with all the electrons."}, "notes": ["A Bader charge is not an oxidation state: in a salt it's usually smaller, and in an alloy it also counts how the atoms share the space.", "Our own script averages the atoms' charges, and gives any maximum of the density on a bond between two like atoms of a non-metal or metalloid to those atoms.", "Electrons between the atoms, as in an electride, count as an atom's unless the density has a maximum there.", "The remaining notes are on the crystal's structure and ground state.", "r²SCAN puts the magnetic metals Cr, Fe and Co too low in energy beside many of their compounds, so one that has been made can seem unstable, most of all where that element is among its competing phases.", "r²SCAN can give a metal moments that are too large, or that the real one lacks, and can choose the wrong order."], "values": {"mean_charges_e": {"Co": 0.11, "Ni": -0.07, "Cu": -0.02}, "mean_basin_volumes_Å3": {"Co": 10.6, "Ni": 10.9, "Cu": 10.7}}, "structure": {"cell": {"a": 4.944, "c": 6.094}, "sites": [["Co", "1a", 0, 0, 0], ["Co", "3e", 0.5, 0, 0], ["Ni", "6i", 0.1652, 0.8348, 0.3302], ["Cu", "2d", "1/3", "2/3", 0.6611]], "relaxed_in": "r²SCAN", "starting_structure": "a calculated one from the Alexandria database"}, "ground_state": {"method": "r²SCAN", "program": "our DFT code", "energy_above_hull_meV_per_atom": 70, "magnetic_order": "ferromagnetic"}, "run_times": {"this_property": ["Our DFT code, r²SCAN single point with Bader charges (12 atoms, 800 k-points, spin-polarised): 77 s on 16 vCPUs (Intel Xeon)."]}}